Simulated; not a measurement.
{"formula": "Zr7Co2Rh2", "space_group": "Imm2", "property": "relaxed structure and formation energy", "method": {"name": "r²SCAN", "program": "dft", "known_error": "On magnetic metals in our tests, it missed measured formation enthalpies by 0.08 eV per atom and volumes by 2% on average. Its competing phases and elements may have used any of our builds. Put on one zero, their energies agreed within 0.13 meV per atom in nine of ten, but about one magnetic run in fifty ended in another state."}, "notes": ["DFT took every step of the relaxation. No distortion of lower symmetry was looked for, except any that an order of spins or orbitals brings, so the crystal may be unstable against one.", "The hull is built from a list of measured and predicted phases of these elements, in the same method. Most of those were relaxed by a learned potential and then loosely by DFT, which in a few left the potential's cell as it was.", "In our tests the cohesive energies of 22 transition metals missed by 0.4 eV per atom on average, and a compound carries its elements' errors in proportion.", "The states at the Fermi level are averaged over about 0.1 eV.", "A label such as Zr1 counts that element's sites, in the structure's order.", "The formation energy is relative to ω-Zr (lower in r²SCAN than its usual form), ferromagnetic fcc Co (lower in r²SCAN than its usual form) and fcc Rh.", "Our list of phases has no other structure of this formula, so none was compared.", "r²SCAN puts the magnetic metals Cr, Fe and Co too low in energy beside many of their compounds, so one that has been made can seem unstable, most of all where that element is among its competing phases. In our tests, the formation energies of CoSb, Co₂P, Zr₂Co, HfCo₂, FeGe, FeSi and Cr₃Si lay about 0.1 to 0.2 eV per atom above measured ones, but those of Pt's alloys with Cr or Fe (CrPt₃, FePt, FePt₃ and Fe₃Pt) lay about as far below.", "r²SCAN can give a metal moments that are too large, or that the real one lacks, and can choose the wrong order."], "caution": "Some of these results are doubtful; see the notes after them.", "structure": {"cell": {"a": 3.204, "b": 14.227, "c": 9.18}, "sites": [["Zr", "2a", 0, 0, 0], ["Zr", "4d", 0, 0.1181, 0.4624], ["Zr", "4d", 0, 0.3286, 0.6585], ["Zr", "4d", 0, 0.3491, 0.2878], ["Co", "4d", 0, 0.241, 0.9708], ["Rh", "2a", 0, 0, 0.7046], ["Rh", "2b", 0, 0.5, 0.7759]], "relaxed_in": "r²SCAN", "before_relaxation": {"source": "a calculated one from the Alexandria database", "space_group": "Imm2", "cell": {"a": 3.235, "b": 14.291, "c": 9.154}, "sites": [["Zr", "2a", 0, 0, 0], ["Zr", "4d", 0, 0.1194, 0.4549], ["Zr", "4d", 0, 0.3273, 0.6528], ["Zr", "4d", 0, 0.3506, 0.2826], ["Co", "4d", 0, 0.2398, 0.9659], ["Rh", "2a", 0, 0, 0.6965], ["Rh", "2b", 0, 0.5, 0.7759]]}}, "values": {"formation_energy_eV_per_atom": -0.325, "energy_above_hull_meV_per_atom": 113, "cohesive_energy_eV_per_atom": 5.79, "band_gap_eV": 0.0, "states_at_fermi_level_per_eV_per_atom": 0.81, "unenhanced_sommerfeld_coefficient_mJ_per_K2_per_mol_of_atoms": 1.92, "density_g_per_cm3": 7.64, "volume_Å3_per_atom": 19.02, "magnetic_order": "antiferromagnetic", "kind_of_order_is_decided_in_this_method": false, "net_moment_μB_per_formula_unit": 0.0, "dimensions_of_bonding": 3, "is_polar": true, "nearest_neighbours_Å": {"Zr–Co": 2.55, "Zr–Rh": 2.67}, "neighbours": {"Zr1": "3 Rh (1 at 2.71 and 2 at 3.00 Å) and 10 Zr (2 at 3.20, 4 at 3.26 and 4 at 3.31 Å)", "Zr2": "2 Co at 2.57 Å, 3 Rh (1 at 2.79 and 2 at 2.88 Å) and 8 Zr at 3.20 to 3.49 Å", "Zr3": "3 Co (2 at 2.55 and 1 at 3.13 Å), 1 Rh at 2.67 Å and 10 Zr at 3.20 to 3.49 Å", "Zr4": "3 Co (2 at 2.65 and 1 at 3.29 Å), 2 Rh at 2.78 Å and 9 Zr at 3.20 to 3.42 Å", "Co": "8 Zr (6 at 2.55 to 2.65 and 2 at 3.13 to 3.29 Å) and 2 Co at 3.20 Å", "Rh1": "7 Zr (1 at 2.71, 4 at 2.78 and 2 at 2.79 Å) and 2 Rh at 3.20 Å", "Rh2": "8 Zr (2 at 2.67, 4 at 2.88 and 2 at 3.00 Å) and 2 Rh at 3.20 Å"}, "lowest_mixture_of_other_formulas": [{"formula": "Zr7Rh3", "space_group": "P6_3mc", "share_of_atoms": 0.606, "formation_energy_eV_per_atom": -0.532, "structure_is_from": "Alexandria"}, {"formula": "ZrCo", "space_group": "Pm-3m", "share_of_atoms": 0.364, "formation_energy_eV_per_atom": -0.318, "structure_is_from": "the Materials Project"}, {"formula": "Zr", "share_of_atoms": 0.03}], "energy_above_that_mixture_meV_per_atom": 113, "lower_form_from_a_second_start": {"space_group": "Imm2", "cell": {"a": 3.361, "b": 14.169, "c": 8.897}, "sites": [["Zr", "2a", 0, 0, 0], ["Zr", "4d", 0, 0.1261, 0.3789], ["Zr", "4d", 0, 0.3061, 0.599], ["Zr", "4d", 0, 0.3771, 0.2405], ["Co", "4d", 0, 0.226, 0.8991], ["Rh", "2a", 0, 0, 0.6036], ["Rh", "2b", 0, 0.5, 0.7354]]}}, "notes_on_the_results": {"notes": ["A second start reached a lower form with another magnetic state, so the kind of order isn't decided.", "Started from a learned potential's guess instead, DFT relaxes the crystal into another form, with space group Imm2 and 19.26 Å³ per atom, which is 20 meV per atom lower, and which the energy above the hull doesn't count. That form has no moments.", "Neighbours in that form: Zr1 has 2 Rh at 2.69 Å (77° apart), 2 Co at 3.33 Å and 10 Zr (8 at 3.34 and 2 at 3.36 Å). Zr2 has 3 Rh (1 at 2.68 and 2 at 2.76 Å), 2 Co at 2.69 Å and 8 Zr at 3.15 to 3.63 Å. Zr3 has 3 Co (2 at 2.49 and 1 at 2.90 Å, the nearest two 85° apart), 1 Rh at 3.00 Å and 10 Zr at 3.15 to 3.36 Å. Zr4 has 2 Co at 2.64 Å, 2 Rh at 2.71 Å and 10 Zr at 3.34 to 3.63 Å. Co has 8 Zr (7 at 2.49 to 2.90 and 1 at 3.33 Å). Rh1 has 6 Zr (2 at 2.68 and 4 at 2.71 Å) and 2 Rh at 3.36 Å. Rh2 has 8 Zr (2 at 2.69, 4 at 2.76 and 2 at 3.00 Å). The shortest Co–Co distance is 3.36 Å.", "The other values and the later notes are of the crystal, and not of that form.", "The magnetic order is undecided, since the lowest states are too close to rank with confidence.", "In its magnetic order, a distortion shifts atoms by up to 0.04 Å, which is averaged out in the structure that is given."]}, "run_times": {"relaxation_and_ground_state": ["The learned potential PET-OMat, first guess at the structure, which DFT may not use (11 atoms): 11 s on 4 vCPUs (AMD EPYC).", "r²SCAN single point, 10 runs (11 atoms): from 35 s (192 k-points, light settings) to 1.7 min (192 k-points, spin-polarised, light settings) on 4 vCPUs (Intel Xeon), summing to 12 min.", "r²SCAN single point, 14 runs: from 15 s (11 atoms, 640 k-points) to 2.6 min (22 atoms, 320 k-points, spin-polarised) on 16 vCPUs, summing to 12 min.", "r²SCAN relaxation, 5 runs: from 17 s (11 atoms, 216 k-points, 8 steps) to 7.5 min (22 atoms, 96 k-points, spin-polarised, 6 steps) on 16 vCPUs, summing to 11 min.", "r²SCAN single point, 7 runs (spin-polarised, light settings): from 2.6 min (11 atoms, 192 k-points) to 7.4 min (22 atoms, 96 k-points) on 16 vCPUs, summing to 34 min.", "r²SCAN single point with band energies (22 atoms, 320 k-points, bands at 177 k-points, spin-polarised): 3.4 min on 16 vCPUs (AMD EPYC).", "Together these used 17 vCPU-hours."]}}